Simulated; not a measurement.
{"formula": "La2YIn", "space_group": "I4/mmm", "property": "optical response and colour of a metal", "method": {"name": "r²SCAN", "program": "dft", "known_error": "In our tests on 21 metals, its reflectance near 633 nm missed the measured one by 4 percentage points in the median, but by 19 to 28 in copper, TiN and AuAl₂, and in an earlier test by 38 in VN."}, "notes": ["The spectrum is that of independent particles, without local fields or spin–orbit coupling. The free electrons' damping isn't calculated, but taken as 0.1 eV. The transitions between bands are smeared by 0.1 eV, and their lifetimes, which would smooth peaks and dips, are left out.", "A reflectance is a flat surface's at normal incidence, and the colour is that of its mirror reflection in daylight. They and ε are means over polarisations. The film is free-standing and has that mean ε, and the sunlight is AM1.5G. The sphere is far smaller than the wavelength, and a value for a range is a mean over photon energy.", "r²SCAN misplaces the f levels of La, so the transitions from or to them are unreliable.", "The lowest plasmon is taken as the first energy at which ε₁ rises through zero with an ε₂ under 2, or under 5 if that zero is sharp. The strongest peak of energy loss can lie far higher. Over 8 eV ε₁ often grazes zero, so the plasmon can be many eV wide, and another zero could have counted. Its energy hasn't been tested against measurement."], "caution": "The crystal's structure or ground state is in some doubt; see the notes after the results.", "values": {"unscreened_plasma_energy_of_free_electrons_eV": 3.71, "least_unscreened_plasma_energy_over_polarisations_eV": 3.4, "polarisation_of_plasmon_and_onset": "across c", "lowest_plasmon_eV": 11.35, "interband_onset_eV": null, "reflectance_percent": {"450 nm": 64, "550 nm": 63, "633 nm": 62, "650 nm": 62}, "permittivity_at_633_nm": {"ε1": -6.6, "ε2": 23}, "interband_ε2": {"0.5 eV": 67, "0.75 eV": 38, "1 eV": 39, "1.25 eV": 32, "1.5 eV": 30, "2 eV": 23, "3 eV": 9.7, "5 eV": 6.2}, "plasmonic_quality_−ε1/ε2_at_633_nm": 0.28, "colour_CIELAB": {"L*": 83, "a*": 0, "b*": 0, "C*": 1}, "sunlight_absorbed_by_an_opaque_piece_percent": 36, "daylight_through_a_10_nm_film_percent": 21, "width_of_hyperbolic_range_eV": 0.0, "absorption_of_a_small_sphere_in_water_um2_per_um3": {"400 to 700 nm": 16, "700 to 1350 nm": 4.6}, "mean_interband_ε2_from_800_to_2500_nm": 38}, "structure": {"cell": {"a": 4.856, "c": 10.614}, "sites": [["La", "4d", 0, 0.5, 0.25], ["Y", "2a", 0, 0, 0], ["In", "2b", 0, 0, 0.5]], "relaxed_in": "r²SCAN", "starting_structure": "a calculated one from the Alexandria database"}, "ground_state": {"method": "r²SCAN", "program": "dft", "energy_above_hull_meV_per_atom": 38, "magnetic_order": "none"}, "notes_on_the_results": {"notes": ["The free electrons' plasma energy is 3.71 eV (3.9 across c and 3.4 along c). The plasmon is given for light polarised across c, where the crystal conducts best. With the transitions between bands, the lowest plasmon lies at 11.35 eV, where that polarisation's ε₁ rises through zero and ε₂, with the free electrons' part, is 0.45.", "For light polarised across c, the ε₂ of the transitions between bands is already over 1 at 0.3 eV, the lowest energy that is looked at, so no onset is given. A clear window, in which it stays under 1 just above the plasmon, is looked for only where the plasmon lies under 5 eV.", "At 633 nm, depending on the polarisation, it reflects 59% across c and 68% along c, a contrast of 8 points by the unrounded values.", "The absorption of a small sphere of it in water has no strong, clear peak between 0.5 and 5 eV, but rises to 82 μm² per μm³ by 5 eV. The sphere's plasmon needs ε₁ near −3.5 and a small ε₂.", "From 1.11 eV to 1.49 eV, ε₁ is negative for one polarisation and positive for another, and that is the widest of several such stretches. But to count as hyperbolic it has to be larger in size than ε₂ in both, and no such range is 0.05 eV wide. Within that stretch it comes nearest at 1.32 eV, where ε is −6.8 + 29i across c and 6.1 + 36i along c.", "The remaining notes are on the crystal's structure and ground state.", "Another structure of this formula, one from Alexandria in space group P4/mmm, lies 13 meV per atom below the crystal."]}, "run_times": {"this_property": ["r²SCAN single point with independent-particle optics (4 atoms, 512 k-points, 89 bands, k·p interpolation between the k-points): 56 s on 4 vCPUs (Intel Xeon)."]}}